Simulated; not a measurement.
{"material": "amorphous Zn₇₈Sn₂₂ oxide", "family": "amorphous oxide semiconductors", "design": {"base": "Zn", "second": "Sn", "second_percent": 22, "third": null, "third_percent": 0, "fourth": null, "fourth_percent": 0}, "nominal_atomic_percent": {"O": 54.95, "Sn": 9.91, "Zn": 35.14}, "method": "One cell of this glass, which learned potentials quenched from the melt and DFT then relaxed. One cell's values scatter about the glass's. Springs kept the hot anions from pairing. So fast a quench leaves more disorder than a real glass has, and the composition may really crystallise or unmix. VASP then calculated the cells in r²SCAN+rVV10 at one k-point, without spin. A learned potential proposes how the ions follow a strain or a field, and directions in which it slides are pinned. That can leave one cell's modulus a fifth too high. The moduli are Voigt's averages, an upper bound. Neighbours are counted within 1.32 times the cation's usual distance to its three nearest anions, and their means are over the cations. The mean bond length averages each kind of bond's median. The formation energy is from the elements' crystals and molecules, with no correction. The electrons' responses are plain r²SCAN's. The spectrum is of independent electrons on a finer mesh, with the empty bands raised by HSE06's shift. Tauc's line is fitted where α is 30,000 to 200,000 per cm, and no gap is given where it ends well below the cells' lowest transitions. The index is at 633 nm, from ε∞ in a finite field, with that spectrum's dispersion.", "check_against_measurements": {"summary": "Against measurements on dense films and bulk glasses of oxides and oxynitrides, this method's mean error, and its root-mean-square error in a change, were: density 1% low and 5% (45 cases); Young's modulus 18% low and 21% (29 cases); index 1% high and 3% (34 cases); dielectric constant κ 3% low and 37% (76 cases); Tauc gap 13% low and 23% (31 cases, and 1 with no value). Over amorphous materials of all sorts, they were 1% high and 2% for 50 bond lengths, and 1% high and 13% for 53 coordination numbers. No formation energy or thermal conductivity was compared.", "properties": {"density": {"bar": "met", "least_change_taken_as_resolved": "12%"}, "Young's modulus": {"bar": "missed, with an error in a change of 21% (23% among films), against a bar of 11% and 64% for predicting no change", "least_change_taken_as_resolved": "26%"}, "refractive index": {"bar": "missed, with an error in a change of 4.1% among films, against a bar of 3.5% and 19% for predicting no change", "least_change_taken_as_resolved": "7%"}, "dielectric constant κ": {"bar": "missed, with an error in a change of 37% (45% among films), against a bar of 15% and 90% for predicting no change", "least_change_taken_as_resolved": "57%"}, "mean bond length": {"bar": "missed, with an error in a change of 2.7% among films, against a bar of 2% and 22% for predicting no change", "least_change_taken_as_resolved": "4%"}, "mean coordination number": {"bar": "missed, with an error in a change of 13% (15% among films), against a bar of 10% and 69% for predicting no change", "least_change_taken_as_resolved": "17%"}}}, "atoms_in_the_cell": {"O": 55, "Sn": 10, "Zn": 35}, "density_g_per_cm3": 5.963, "youngs_modulus_gpa": 104.737, "mean_coordination": 4.778, "mean_bond_length_angstrom": 2.026, "formation_energy_ev_per_atom": -1.614, "bulk_modulus_gpa": 110.667, "shear_modulus_gpa": 39.015, "failures": [], "structure_from_the_learned_potential": {"cubic_cell_side_angstrom": 10.677, "positions_angstrom": {"O": [[9.213, 7.466, 3.361], [1.001, 3.404, 8.199], [9.198, 0.068, 8.222], [4.871, 0.422, 4.958], [2.242, 9.148, 7.365], [10.645, 6.265, 0.296], [5.216, 10.145, 2.147], [1.359, 7.306, 4.772], [9.643, 3.456, 1.712], [10.63, 8.79, 9.242], [1.526, 0.58, 8.81], [5.939, 3.128, 5.549], [7.717, 0.263, 0.217], [6.287, 10.478, 7.711], [1.248, 1.971, 3.54], [0.371, 1.136, 6.516], [0.203, 1.003, 0.525], [9.442, 0.716, 2.755], [3.998, 4.152, 7.985], [7.016, 2.163, 2.358], [4.857, 5.031, 2.196], [9.856, 9.066, 6.1], [7.638, 8.1, 8.473], [3.612, 5.726, 5.107], [6.731, 8.472, 5.854], [4.214, 2.417, 2.74], [6.919, 5.245, 7.308], [3.898, 1.294, 7.783], [4.828, 9.049, 9.375], [1.359, 6.244, 7.434], [5.993, 7.713, 3.017], [3.009, 7.525, 2.112], [8.909, 2.92, 4.543], [9.204, 2.752, 9.836], [7.0, 5.017, 4.103], [7.578, 0.927, 5.816], [9.02, 3.601, 7.255], [2.722, 3.219, 10.41], [7.79, 5.114, 10.355], [5.468, 6.288, 9.988], [3.055, 2.577, 5.588], [4.324, 7.195, 7.529], [2.53, 10.416, 3.018], [9.134, 5.962, 5.973], [5.508, 3.158, 0.299], [2.524, 9.372, 10.62], [3.81, 8.423, 4.746], [0.27, 9.097, 2.024], [7.436, 10.0, 3.54], [6.318, 2.402, 8.413], [4.559, 0.841, 10.269], [8.141, 8.267, 0.594], [0.538, 4.264, 4.992], [2.444, 6.303, 9.981], [1.849, 4.773, 2.381]], "Sn": [[7.893, 1.313, 3.918], [5.728, 1.39, 6.619], [2.805, 7.394, 6.276], [5.606, 9.255, 4.294], [0.337, 9.985, 7.513], [8.955, 1.736, 0.915], [3.18, 1.354, 4.044], [3.326, 10.309, 9.009], [4.45, 2.695, 9.374], [7.851, 4.246, 5.726]], "Zn": [[0.779, 0.499, 2.373], [5.266, 5.631, 8.148], [0.671, 9.772, 0.125], [5.349, 1.381, 1.432], [4.224, 4.103, 5.937], [6.87, 9.338, 1.563], [7.506, 6.721, 3.592], [1.839, 6.281, 1.155], [3.925, 7.442, 9.808], [1.995, 8.565, 3.44], [6.451, 0.537, 9.472], [7.691, 3.86, 8.813], [0.055, 2.361, 5.118], [1.051, 2.248, 9.912], [7.308, 6.972, 10.018], [9.773, 7.513, 1.439], [9.629, 1.942, 7.979], [8.071, 9.879, 6.655], [5.854, 3.68, 3.232], [2.264, 4.78, 8.783], [3.388, 3.811, 1.536], [0.799, 7.073, 9.195], [9.565, 4.657, 0.235], [9.313, 9.413, 3.183], [0.336, 3.675, 2.965], [2.047, 2.046, 7.176], [0.047, 4.797, 6.829], [6.005, 4.972, 0.629], [8.691, 9.393, 9.619], [4.355, 6.592, 3.263], [5.757, 8.576, 7.688], [1.915, 5.353, 4.265], [7.847, 6.998, 6.935], [3.632, 9.34, 1.487], [10.148, 7.374, 5.137]]}}, "structure_relaxed_by_dft": {"cubic_cell_side_angstrom": 10.664, "positions_angstrom": {"O": [[9.209, 7.45, 3.358], [0.989, 3.396, 8.195], [9.184, 0.066, 8.204], [4.867, 0.427, 4.955], [2.248, 9.153, 7.339], [10.631, 6.25, 0.274], [5.21, 10.144, 2.15], [1.364, 7.301, 4.76], [9.63, 3.447, 1.707], [10.616, 8.776, 9.223], [1.52, 0.572, 8.814], [5.943, 3.122, 5.529], [7.706, 0.245, 0.211], [6.275, 10.458, 7.689], [1.255, 1.985, 3.539], [0.398, 1.123, 6.501], [0.187, 0.99, 0.528], [9.438, 0.705, 2.76], [3.993, 4.147, 7.978], [7.026, 2.154, 2.333], [4.845, 5.026, 2.202], [9.86, 9.064, 6.074], [7.631, 8.092, 8.459], [3.622, 5.726, 5.112], [6.733, 8.446, 5.834], [4.216, 2.416, 2.745], [6.896, 5.239, 7.288], [3.89, 1.286, 7.773], [4.851, 9.056, 9.381], [1.356, 6.242, 7.418], [5.98, 7.712, 2.997], [3.004, 7.522, 2.105], [8.906, 2.918, 4.536], [9.181, 2.744, 9.826], [7.008, 5.007, 4.082], [7.576, 0.926, 5.813], [9.002, 3.594, 7.248], [2.711, 3.216, 10.401], [7.781, 5.112, 10.346], [5.455, 6.289, 9.99], [3.067, 2.577, 5.585], [4.306, 7.2, 7.541], [2.521, 10.403, 3.011], [9.118, 5.95, 5.964], [5.508, 3.159, 0.297], [2.528, 9.329, 10.596], [3.812, 8.422, 4.745], [0.278, 9.071, 2.028], [7.425, 9.988, 3.538], [6.302, 2.396, 8.401], [4.537, 0.846, 10.267], [8.137, 8.258, 0.602], [0.529, 4.271, 4.981], [2.447, 6.288, 9.964], [1.845, 4.777, 2.381]], "Sn": [[7.886, 1.312, 3.914], [5.721, 1.391, 6.611], [2.808, 7.4, 6.259], [5.599, 9.247, 4.285], [0.339, 9.975, 7.505], [8.927, 1.732, 0.919], [3.176, 1.351, 4.042], [3.327, 10.291, 8.997], [4.44, 2.693, 9.368], [7.842, 4.242, 5.716]], "Zn": [[0.78, 0.514, 2.372], [5.257, 5.63, 8.152], [0.675, 9.751, 0.128], [5.343, 1.384, 1.432], [4.234, 4.105, 5.934], [6.866, 9.337, 1.556], [7.485, 6.731, 3.601], [1.846, 6.272, 1.144], [3.919, 7.448, 9.803], [1.927, 8.553, 3.394], [6.426, 0.504, 9.464], [7.666, 3.856, 8.807], [0.059, 2.359, 5.116], [1.046, 2.236, 9.908], [7.298, 6.972, 10.016], [9.764, 7.478, 1.443], [9.6, 1.937, 7.968], [8.064, 9.861, 6.641], [5.846, 3.678, 3.233], [2.257, 4.776, 8.769], [3.378, 3.808, 1.541], [0.797, 7.06, 9.184], [9.566, 4.636, 0.214], [9.306, 9.397, 3.198], [0.318, 3.692, 2.965], [2.052, 2.054, 7.171], [0.044, 4.788, 6.829], [6.005, 4.976, 0.647], [8.68, 9.383, 9.615], [4.343, 6.593, 3.261], [5.748, 8.561, 7.677], [1.928, 5.341, 4.264], [7.837, 6.988, 6.925], [3.627, 9.335, 1.491], [10.146, 7.348, 5.137]]}}, "run_times": ["melt and quench on the learned potential PET-MAD-S 1.6, 6 runs (100 to 102 atoms): 8,279 to 12,501 s each on 4 vCPUs (AMD EPYC).", "r²SCAN+rVV10 relaxation in VASP, 6 runs (100 to 102 atoms): 632 to 4,147 s each on 16 vCPUs (AMD EPYC, Intel Xeon).", "r²SCAN response to a field in VASP, 4 runs (100 to 102 atoms): 1,354 to 3,556 s each on 16 vCPUs (AMD EPYC, Intel Xeon).", "r²SCAN+rVV10 force constants in VASP, 4 runs (100 to 102 atoms): 1,461 to 2,311 s each on 16 vCPUs (AMD EPYC, Intel Xeon).", "r²SCAN+rVV10 elastic constants in VASP, 6 runs (100 to 102 atoms): 2,162 to 3,303 s each on 16 vCPUs (AMD EPYC, Intel Xeon).", "HSE06 levels in VASP, 4 runs (100 to 102 atoms): 221 to 379 s each on 16 vCPUs (AMD EPYC, Intel Xeon).", "r²SCAN optical spectrum in VASP, 4 runs (100 to 102 atoms): 1,454 to 2,929 s each on 16 vCPUs (AMD EPYC, Intel Xeon)."]}